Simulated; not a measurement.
{"formula": "AgHg2BS4", "space_group": "Pmn2_1", "property": "point defect", "of": {"defect": "interstitial H"}, "method": {"name": "HSE06 supercell at one k-point, with the atoms held where r²SCAN left them after a search in PBEsol, and corrected for its size", "program": "VASP 6.6.1, with our DFT code for the band gap and the permittivities, and pydefect 0.10.1 for the correction", "known_error": "Hydrogen's levels were 0.09 eV from measured ones on average in eight semiconductors."}, "notes": ["Charges from +1 to −1 were calculated, in a supercell of 64 atoms whose images lie 12.1 Å apart. There, at one mean-value k-point, away from Γ, VASP relaxed twelve defect structures with PBEsol, and then, with r²SCAN, the best at each charge that the defect held. A relaxation stops, often at its first step in the second functional, once it is predicted to gain under 4 meV more in the first or 8 meV in the second, and that gain is counted. One that runs out of steps may have up to 50 meV left. The size correction (after Kumagai and Oba) uses a static permittivity of 14 to 23 by axis.", "Only its likeliest places were calculated, so a lower one may have been missed. Only the nearest neighbours are listed, so longer bonds may be left out.", "A shallow level's depth isn't the hybrid's own, since the model takes its mass and permittivity from the study in r²SCAN.", "The remaining notes are on the crystal's structure and ground state.", "r²SCAN puts Cu's and Ag's filled d levels too high, so such a compound's gap is typically 0.6 to 1.1 eV too narrow, and can close."], "values": {"host_band_gap_eV": 1.64, "stable_charges": [1, 0], "transition_levels": [{"charges": "+1/0", "above_valence_band_eV": 1.64, "below_conduction_band_eV": 0.0, "kind": "shallow donor"}]}, "structure": {"cell": {"a": 7.796, "b": 6.621, "c": 6.456}, "sites": [["Ag", "2a", 0, 0.148, 0], ["Hg", "4b", 0.2432, 0.2992, 0.4694], ["B", "2a", 0, 0.8108, 0.4944], ["S", "2a", 0, 0.0816, 0.6084], ["S", "2a", 0, 0.8099, 0.1947], ["S", "4b", 0.2088, 0.6784, 0.5848]], "relaxed_in": "r²SCAN", "starting_structure": "a calculated one from the Alexandria database"}, "ground_state": {"method": "r²SCAN", "program": "our DFT code", "energy_above_hull_meV_per_atom": 29, "magnetic_order": "none"}, "notes_on_the_results": {"notes": ["VASP then ran HSE06 on three of the defect's structures and on the perfect cell, with the atoms held. Those are the states that were stable in r²SCAN or might become so, and the hybrid hasn't tested any other charge. The valence-band top is the perfect cell's highest level, moved by r²SCAN's step from its k-point to the true top, and the gap of 1.6 eV is HSE06's by our DFT code. These values leave out spin–orbit coupling, which narrows the ground state's gap by 0.02 eV.", "As the Fermi level rises through the gap, the defect's charge goes from +1 to 0. (+1/0) is shallow: no deeper state of its electron was found, and a hydrogen-like model with a calculated band mass of 0.16 free-electron masses binds it by under 0.01 eV. No negative state was found to be stable in the gap (though the crossing (+1/−1) lies only 0.05 eV inside the conduction band).", "Counting from the valence-band top, the study from r²SCAN's energies, in the same gap, has (+1/−1) at 1.51 eV.", "At a charge of +1, it has 1 S at 1.36 Å."]}, "run_times": {"this_property": ["Our DFT code, r²SCAN single point (16 atoms, 36 k-points): 16 s on 4 vCPUs (Intel Xeon 6975P-C).", "Our DFT code, HSE06 single point with band energies (16 atoms, 54 k-points, bands at 2 k-points): 3.2 min on 16 vCPUs (AMD EPYC).", "Our DFT code, r²SCAN single point with band energies (16 atoms, 64 k-points, bands at 4 k-points): 21 s on 4 vCPUs (AMD EPYC).", "Our DFT code, r²SCAN DFPT Γ-point phonons, permittivity and Born charges with their ground state (16 atoms, 72 k-points, 294-point k-mesh for the density and further k-points of its own for the field's response): 2.9 min on 16 vCPUs (AMD EPYC).", "Our DFT code, r²SCAN DFPT Γ-point phonons with their ground state (16 atoms, 256 k-points): 3.3 min on 16 vCPUs (AMD EPYC).", "pydefect, finite-size charge corrections, 15 runs: 2 to 4 s each on 4 vCPUs (AMD EPYC), summing to 45 s.", "Its runs, timed or not, include those on the perfect crystal, and the semilocal search for the defect's structures."]}}